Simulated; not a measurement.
{"material": "amorphous HfSiO₄ on SiGe", "family": "amorphous insulators on silicon, germanium and other cubic channels", "design": {"channel": "SiGe", "host": "Si", "guest": "Hf", "share": 0.5, "nitrogen": 0}, "what": "one cell of amorphous HfSiO₄", "formula": "Hf18O72Si18", "method": "Quenched from the melt with the learned potential PET-MAD, which also gave the vibrations, and relaxed with its cell in r²SCAN (our DFT code). The gap with vibrations is from one snapshot, so its difference from the gap at rest is noisy. A gap is at Γ. It passes over one filled level for every 20 anions, and up to as many empty ones that are spread over fewer than ten atoms. The optical permittivity is from r²SCAN in VASP.", "check_against_measurements": {"summary": "This method failed its check, against internal photoemission from one group on 12 channels and photoemission from seven groups on silicon. Between channels, a change in the insulator's conduction edge over the channel's valence edge was 0.68 eV off (root mean square), where 0.5 was allowed and predicting no change gives 0.70. A change of insulator was 0.69 eV off for electrons, against 0.64, and 0.87 for holes, against 0.92. Without silica, both were about twice as far off as predicting no change. Against internal photoemission, the conduction edges of insulators other than silica lay 0.5 eV too low on silicon, on average, and 0.5 eV too high on germanium. Barriers for holes were 0.7 eV too high on average, and Al₂O₃'s and HfO₂'s on silicon 0.9 to 2.3 eV too high. Nine of the alloy channels weren't compared, SiGe among them. The channel's gap, which the barrier for electrons subtracts, is unchecked, as are the density, the permittivity and the bonds.", "properties": {}}, "caveats": ["By our own rule, a cell is partly crystallised if its cations' strongest Bragg peak is over half a perfect crystal's. Glassy ones have 0.15 to 0.4 of it, and some lie between.", "The hybrid's gaps of these glasses can miss those of real films by about 2 eV either way. Silica's is 9.9 eV against a measured 8.9 (Afanas'ev and Stesmans, 2000)."], "quench_ps": 14.1, "partly_crystallised": false, "density_g_cm3": 5.177, "optical_permittivity_zz": 2.987, "gap_ev": {"r2scan": 5.038, "hse06": 6.16, "dielectric_dependent_pbe0": 7.761, "dielectric_dependent_pbe0_with_vibrations": 7.641}, "cations": {"Hf": {"anions_around": 6.056, "median_bond_angstrom": 2.114}, "Si": {"anions_around": 4.0, "median_bond_angstrom": 1.624}}, "largest_force_left_ev_angstrom": 0.033, "structure_from_learned_potential": {"lattice_angstrom": [[11.693, 0.0, 0.0], [0.0, 11.693, 0.0], [0.0, 0.0, 11.693]], "sites_fractional": [["O", 0.7951, 0.3524, 0.755], ["O", 0.5184, 0.7242, 0.3055], ["O", 0.8848, 0.1276, 0.3825], ["O", 0.1241, 0.1324, 0.7132], ["O", 0.6901, 0.8258, 0.3744], ["O", 0.3147, 0.9494, 0.1977], ["Si", 0.8296, 0.8026, 0.3982], ["Si", 0.8041, 0.3204, 0.8917], ["Si", 0.0889, 0.6654, 0.5972], ["O", 0.5718, 0.3908, 0.3082], ["Si", 0.733, 0.1048, 0.0223], ["O", 0.8361, 0.6991, 0.4895], ["O", 0.2704, 0.2861, 0.4183], ["Si", 0.4927, 0.4615, 0.8767], ["Si", 0.2769, 0.159, 0.9623], ["O", 0.5217, 0.9982, 0.5781], ["Hf", 0.4671, 0.0659, 0.1462], ["O", 0.7674, 0.4384, 0.9574], ["O", 0.7633, 0.594, 0.7863], ["O", 0.6222, 0.5859, 0.1286], ["Hf", 0.0764, 0.7055, 0.3012], ["Hf", 0.3772, 0.9218, 0.5616], ["Hf", 0.2816, 0.8434, 0.0611], ["O", 0.0704, 0.2939, 0.3152], ["O", 0.1254, 0.3999, 0.8155], ["O", 0.5411, 0.9539, 0.2572], ["Hf", 0.8067, 0.7204, 0.6662], ["O", 0.2815, 0.9777, 0.689], ["O", 0.1401, 0.1585, 0.9756], ["O", 0.1598, 0.7356, 0.1135], ["Hf", 0.8295, 0.5018, 0.4279], ["O", 0.6726, 0.0045, 0.7482], ["O", 0.3989, 0.457, 0.1611], ["O", 0.8893, 0.9134, 0.4497], ["Si", 0.1616, 0.2101, 0.3784], ["O", 0.9837, 0.3118, 0.118], ["Hf", 0.5843, 0.7159, 0.0015], ["O", 0.777, 0.662, 0.9984], ["O", 0.9372, 0.0709, 0.6005], ["Hf", 0.5174, 0.5407, 0.2497], ["O", 0.7851, 0.9996, 0.947], ["O", 0.4689, 0.3257, 0.5091], ["O", 0.2968, 0.2895, 0.0204], ["Si", 0.8604, 0.0441, 0.488], ["Si", 0.6513, 0.9716, 0.6155], ["Hf", 0.9702, 0.4174, 0.7238], ["Hf", 0.0444, 0.4539, 0.2277], ["O", 0.6774, 0.8333, 0.5972], ["O", 0.6024, 0.0718, 0.0526], ["O", 0.4319, 0.7717, 0.0545], ["Si", 0.2618, 0.1137, 0.7117], ["O", 0.3618, 0.4787, 0.8406], ["Hf", 0.0672, 0.6284, 0.0075], ["Si", 0.3351, 0.3059, 0.5414], ["O", 0.677, 0.7958, 0.1529], ["O", 0.1321, 0.8717, 0.3015], ["O", 0.9507, 0.5411, 0.8866], ["O", 0.2875, 0.4117, 0.6138], ["O", 0.1875, 0.1037, 0.2916], ["O", 0.8042, 0.1391, 0.1359], ["O", 0.6559, 0.6204, 0.6061], ["O", 0.6284, 0.8404, 0.8991], ["Si", 0.2277, 0.9693, 0.3065], ["Hf", 0.0865, 0.3211, 0.9775], ["O", 0.7212, 0.5875, 0.3257], ["O", 0.3036, 0.964, 0.4215], ["O", 0.8908, 0.7626, 0.2793], ["O", 0.9422, 0.3025, 0.884], ["O", 0.2073, 0.6943, 0.6692], ["O", 0.4506, 0.2313, 0.1649], ["O", 0.1242, 0.4677, 0.0629], ["Hf", 0.2334, 0.5127, 0.7428], ["Si", 0.7275, 0.9214, 0.8473], ["O", 0.1109, 0.1489, 0.4907], ["O", 0.5428, 0.5873, 0.9058], ["O", 0.732, 0.2159, 0.9373], ["O", 0.6776, 0.4057, 0.5083], ["O", 0.3141, 0.1618, 0.8293], ["O", 0.4386, 0.7668, 0.5494], ["O", 0.2285, 0.8759, 0.9069], ["Si", 0.4133, 0.3408, 0.0867], ["O", 0.8498, 0.3739, 0.3101], ["O", 0.994, 0.2906, 0.6212], ["Hf", 0.6898, 0.4648, 0.6733], ["O", 0.729, 0.0476, 0.5297], ["Si", 0.8159, 0.5621, 0.9121], ["O", 0.325, 0.1842, 0.6097], ["O", 0.5019, 0.3711, 0.9832], ["O", 0.0998, 0.7055, 0.4681], ["O", 0.563, 0.4136, 0.7673], ["O", 0.8594, 0.5009, 0.6033], ["Si", 0.5994, 0.8321, 0.2625], ["Hf", 0.7864, 0.651, 0.1767], ["Si", 0.5542, 0.4097, 0.4427], ["Hf", 0.8983, 0.2281, 0.2467], ["O", 0.1806, 0.6339, 0.8744], ["Hf", 0.1266, 0.7849, 0.8112], ["O", 0.1634, 0.566, 0.2673], ["O", 0.9913, 0.7358, 0.6717], ["O", 0.0778, 0.5301, 0.6352], ["O", 0.508, 0.5452, 0.4387], ["O", 0.8189, 0.8416, 0.7806], ["O", 0.9479, 0.5886, 0.1398], ["Hf", 0.5763, 0.7078, 0.4847], ["O", 0.3506, 0.0576, 0.02], ["Si", 0.04, 0.1625, 0.6079], ["O", 0.0106, 0.767, 0.9247], ["O", 0.9703, 0.5547, 0.3556]]}, "structure_after_r2scan": {"lattice_angstrom": [[11.663, -0.249, 0.117], [-0.249, 11.345, 0.02], [0.117, 0.02, 11.812]], "sites_fractional": [["O", 0.799, 0.3529, 0.7561], ["O", 0.5225, 0.7187, 0.3062], ["O", 0.8589, 0.1382, 0.3891], ["O", 0.1066, 0.1321, 0.7146], ["O", 0.6935, 0.8274, 0.3752], ["O", 0.3283, 0.945, 0.2159], ["Si", 0.8327, 0.8106, 0.3951], ["Si", 0.8037, 0.3228, 0.8924], ["Si", 0.099, 0.683, 0.5901], ["O", 0.579, 0.3751, 0.3072], ["Si", 0.729, 0.0995, 0.0205], ["O", 0.8403, 0.7008, 0.4815], ["O", 0.2598, 0.2966, 0.4318], ["Si", 0.4946, 0.459, 0.8788], ["Si", 0.2711, 0.1481, 0.9685], ["O", 0.4924, 0.9671, 0.6076], ["Hf", 0.4708, 0.0607, 0.1531], ["O", 0.7688, 0.4442, 0.9553], ["O", 0.7612, 0.5968, 0.7815], ["O", 0.6316, 0.5825, 0.1271], ["Hf", 0.0788, 0.7068, 0.2913], ["Hf", 0.3455, 0.8795, 0.578], ["Hf", 0.2929, 0.8525, 0.0657], ["O", 0.0675, 0.288, 0.3128], ["O", 0.1281, 0.3972, 0.8134], ["O", 0.5524, 0.9596, 0.2649], ["Hf", 0.813, 0.7225, 0.6585], ["O", 0.2455, 0.965, 0.6981], ["O", 0.1338, 0.1458, 0.9814], ["O", 0.163, 0.7406, 0.1098], ["Hf", 0.8299, 0.5074, 0.4255], ["O", 0.6687, 0.0055, 0.7477], ["O", 0.4059, 0.4546, 0.1622], ["O", 0.8817, 0.9247, 0.4592], ["Si", 0.1567, 0.2119, 0.3843], ["O", 0.9869, 0.3015, 0.1166], ["Hf", 0.5891, 0.719, 0.007], ["O", 0.7847, 0.6733, 0.9949], ["O", 0.9077, 0.0907, 0.6072], ["Hf", 0.5298, 0.5323, 0.2527], ["O", 0.7893, 0.0024, 0.9405], ["O", 0.4699, 0.3058, 0.5078], ["O", 0.2968, 0.2824, 0.0247], ["Si", 0.8351, 0.0535, 0.4958], ["Si", 0.629, 0.9627, 0.6232], ["Hf", 0.9745, 0.4299, 0.7227], ["Hf", 0.0419, 0.4537, 0.2179], ["O", 0.6693, 0.8262, 0.5996], ["O", 0.5975, 0.056, 0.0462], ["O", 0.4414, 0.7817, 0.0644], ["Si", 0.2434, 0.1077, 0.7169], ["O", 0.3619, 0.4756, 0.8527], ["Hf", 0.0732, 0.6406, 0.9924], ["Si", 0.335, 0.3026, 0.5469], ["O", 0.6833, 0.8016, 0.1547], ["O", 0.1274, 0.8803, 0.2967], ["O", 0.9513, 0.5544, 0.8753], ["O", 0.3063, 0.4158, 0.6207], ["O", 0.2065, 0.1074, 0.3059], ["O", 0.7955, 0.1332, 0.1357], ["O", 0.6654, 0.6091, 0.5951], ["O", 0.6324, 0.8361, 0.8941], ["Si", 0.2346, 0.968, 0.3184], ["Hf", 0.0857, 0.3145, 0.9761], ["O", 0.723, 0.5872, 0.3208], ["O", 0.2948, 0.9432, 0.4379], ["O", 0.8942, 0.7754, 0.2761], ["O", 0.9412, 0.3061, 0.8868], ["O", 0.2181, 0.7437, 0.6459], ["O", 0.4546, 0.2283, 0.1654], ["O", 0.1198, 0.4721, 0.0501], ["Hf", 0.2427, 0.509, 0.7484], ["Si", 0.7313, 0.9235, 0.8402], ["O", 0.0941, 0.1423, 0.4903], ["O", 0.5467, 0.5882, 0.9101], ["O", 0.7256, 0.2173, 0.941], ["O", 0.6833, 0.3912, 0.506], ["O", 0.3023, 0.1483, 0.834], ["O", 0.4341, 0.7386, 0.5473], ["O", 0.2567, 0.8758, 0.9084], ["Si", 0.4157, 0.3366, 0.0869], ["O", 0.8525, 0.3793, 0.2984], ["O", 0.0032, 0.3043, 0.6183], ["Hf", 0.6923, 0.4559, 0.6699], ["O", 0.7001, 0.0453, 0.5299], ["Si", 0.816, 0.5725, 0.9054], ["O", 0.3111, 0.179, 0.6159], ["O", 0.5048, 0.3644, 0.9818], ["O", 0.1067, 0.7066, 0.4579], ["O", 0.5611, 0.4129, 0.7666], ["O", 0.8672, 0.5073, 0.601], ["Si", 0.6052, 0.8338, 0.2653], ["Hf", 0.7933, 0.6565, 0.1724], ["Si", 0.5603, 0.3919, 0.4408], ["Hf", 0.8905, 0.2241, 0.2467], ["O", 0.1854, 0.6473, 0.8526], ["Hf", 0.146, 0.8147, 0.8027], ["O", 0.1654, 0.564, 0.2599], ["O", 0.9956, 0.7449, 0.661], ["O", 0.0972, 0.5469, 0.6412], ["O", 0.5156, 0.5294, 0.4381], ["O", 0.8234, 0.848, 0.7709], ["O", 0.9553, 0.599, 0.1332], ["Hf", 0.5777, 0.7003, 0.4847], ["O", 0.3426, 0.0492, 0.0329], ["Si", 0.0277, 0.1671, 0.6087], ["O", 0.0275, 0.7878, 0.9167], ["O", 0.9694, 0.5599, 0.346]]}, "run_times": ["r²SCAN and HSE06 on the channel's crystal in our DFT code (8 atoms): 40 s on 16 vCPUs (AMD EPYC).", "melt, quench and vibrations of the glass with PET-MAD, 6 runs (108 atoms): 848 to 2,033 s each on 4 vCPUs (AMD EPYC, Intel Xeon).", "r²SCAN relaxation of the glass in our DFT code, 6 runs (108 atoms): 125 to 521 s each on 16 vCPUs (AMD EPYC, Intel Xeon).", "levels of the glass in our DFT code, once with HSE06 and twice with dielectric-dependent PBE0, 6 runs (108 atoms): 339 to 556 s each on 16 vCPUs (AMD EPYC).", "melt and quench of the insulator on the channel with PET-MAD, 10 runs (230 atoms): 612 to 1,210 s each on 16 vCPUs (AMD EPYC, Intel Xeon).", "r²SCAN relaxation of the stack in our DFT code, 10 runs (230 atoms): 181 to 719 s each on 16 vCPUs (AMD EPYC, Intel Xeon)."]}